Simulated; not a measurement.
{"formula": "Sr2CdPuO6", "space_group": "P2_1/c", "property": "band gap", "method": {"name": "HSE06, without phonons or spin–orbit coupling", "program": "dft", "known_error": "We have no test on such magnets, and in our tests on four magnetic dioxides of actinides HSE06 missed the measured gap by 0.3 eV on average."}, "notes": ["Whether the gap is direct is judged in the zone of the magnetic cell, which is twice as large as the crystal's primitive cell and folds its bands.", "Spin–orbit coupling, which is left out, splits a partly filled f shell, and may change this gap markedly.", "The remaining notes are on the crystal's structure and ground state.", "A partly filled 5f shell has several states in r²SCAN, and a calculation can end in one that is up to 0.1 eV per atom above the lowest, with another gap and another ranking of the magnetic orders.", "r²SCAN puts the filled 5f levels of plutonium too high and the empty ones too low, so the real gap may be much wider than r²SCAN's, as it was by 1.5 to 2 eV in our tests of three dioxides.", "r²SCAN can choose the wrong magnetic order, or give one to a crystal that really has none."], "caution": "The crystal's structure or ground state is in some doubt; see the notes after the results.", "structure": {"cell": {"a": 5.877, "b": 6.021, "c": 10.203, "beta": 125.2}, "sites": [["Sr", "4e", 0.2382, 0.0493, 0.7487], ["Cd", "2a", 0, 0, 0], ["Pu", "2d", 0.5, 0, 0.5], ["O", "4e", 0.1706, 0.1874, 0.4554], ["O", "4e", 0.2575, 0.7185, 0.4459], ["O", "4e", 0.3596, 0.0363, 0.2632]], "relaxed_in": "r²SCAN", "starting_structure": "a calculated one from the Alexandria database"}, "values": {"band_gap_eV": 2.66, "gap_type": "direct", "least_direct_gap_eV": 2.66, "band_gap_with_spin_orbit_eV": null}, "ground_state": {"method": "r²SCAN", "program": "dft", "energy_above_hull_meV_per_atom": 10, "band_gap_eV": 0.83, "band_gap_with_spin_orbit_eV": 1.3, "magnetic_order": "antiferromagnetic"}, "notes_on_the_results": {"notes": ["HSE06 with spin–orbit coupling isn't set up here for magnets. The change that the coupling makes in r²SCAN would leave a gap of 3.13 eV, but what it does to this partly filled shell there needn't hold in HSE06.", "The remaining notes are on the crystal's structure and ground state.", "The ground state's moments on plutonium are the spins alone, without the orbital moments that spin–orbit coupling brings. The real moments on plutonium, and their order, may be quite different, or they may vanish.", "The ground state's band edges weren't searched for again with spin–orbit coupling, so its gap with that may be too wide.", "The moments vanish in a run with spin–orbit coupling, so the magnetic order that is given may exist only without it."]}, "run_times": {"this_property": ["HSE06 single point with band energies, 2 runs (40 atoms, 12 k-points, bands at 7 k-points, spin-polarised): 18 to 40 min each on 32 vCPUs (Intel Xeon).", "PBEsol+U single point, 2 runs (40 atoms, 9 k-points, spin-polarised): 66 s to 1.8 min each on 4 vCPUs (Intel Xeon).", "PBEsol+U search for the lowest filling of the orbitals (40 atoms, 9 k-points, spin-polarised, light settings): 13 min on 4 vCPUs (Intel Xeon).", "Together these used 32 vCPU-hours."]}}